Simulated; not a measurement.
{"formula": "Cs3LiSn4", "space_group": "Cmcm", "property": "Bader charges", "method": {"name": "r²SCAN, with Bader's analysis of the density", "program": "our DFT code", "known_error": "In our tests on over 100 crystals, our DFT code's and VASP's mean charges of an element differed by 0.01 e in the median, and by about 0.3 e at most, in perchlorates, where our DFT code's match a calculation with all the electrons."}, "notes": ["A Bader charge is not an oxidation state: in a salt it's usually smaller, and in an alloy it also counts how the atoms share the space.", "Our own script averages the atoms' charges, and gives any maximum of the density on a bond between two like atoms of a non-metal or metalloid to those atoms.", "The values leave out spin–orbit coupling."], "values": {"mean_charges_e": {"Cs": 0.71, "Li": 0.87, "Sn": -0.75}, "mean_basin_volumes_Å3": {"Cs": 43.1, "Li": 4.5, "Sn": 49.6}}, "structure": {"cell": {"a": 7.482, "b": 16.69, "c": 10.644}, "sites": [["Cs", "4c", 0, 0.2238, 0.25], ["Cs", "8f", 0, 0.3859, 0.5446], ["Li", "4a", 0, 0, 0], ["Sn", "8f", 0, 0.1594, 0.6138], ["Sn", "8g", 0.1998, 0.9667, 0.25]], "relaxed_in": "r²SCAN", "starting_structure": "a calculated one, made by putting other elements into a structure from the Materials Project or the Crystallography Open Database and relaxing it with the learned potential PET-OMat"}, "ground_state": {"method": "r²SCAN", "program": "our DFT code", "energy_above_hull_meV_per_atom": 0, "magnetic_order": "none"}, "notes_on_the_results": {"notes": ["The remaining notes are on the crystal's structure and ground state.", "At its size, the gap in r²SCAN is typically 20 to 40% too narrow, by our tests, and can be under half the real one."]}, "run_times": {"this_property": ["Our DFT code, r²SCAN single point with Bader charges (16 atoms, 72 k-points): 22 s on 4 vCPUs (AMD EPYC)."]}}